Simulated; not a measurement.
{"formula": "MgZnSi2As4", "space_group": "I-4", "property": "surface energy and band edges", "of": {"face": "(0 0 1)", "terminations": ["half a plane of As, with ZnSi at 1.33 Å beneath it as cut", "half a plane of As, with MgSi at 1.40 Å beneath it as cut"]}, "method": {"name": "r²SCAN on a slab, with HSE06 for the band edges that are marked so", "program": "dft", "known_error": "In our tests on ten faces, ionisation energies were on average 0.4 eV off in HSE06 and 0.8 in r²SCAN, and up to 1.1 and 1.7 too low (MgO), and seven faces' affinities 0.3 and 0.4 eV off on average, and up to 0.9 and 1.2; the surface energy is untested."}, "notes": ["The band edges are the crystal's own, and leave out the face's states in the gap, which either side may hold.", "The cut leaves half of one plane on each side, and a face that ends in a whole plane can have very different values.", "The cut breaks 6.1 Si–As (2.36 to 2.37 Å), 3.0 Mg–As (2.57 Å) and 3.0 Zn–As (2.49 Å) bonds per nm², for the two new faces together.", "The slab's two sides differ, so its energy and stress are their means, and any pair of numbers is in the order of the terminations.", "The slab is bare and stoichiometric. A learned potential (PET-OMat) chose its cut and starting positions, from which r²SCAN relaxed it, with its middle held. A reconstruction may have been missed.", "The remaining notes are on the crystal's structure and ground state.", "The gap in r²SCAN is typically 20 to 30% too narrow, by our tests."], "caution": "Some of these results are doubtful; see the notes after them.", "structure": {"cell": {"a": 5.742, "c": 10.893}, "sites": [["Mg", "2a", 0, 0, 0], ["Zn", "2c", 0, 0.5, 0.25], ["Si", "2b", 0, 0, 0.5], ["Si", "2d", 0, 0.5, 0.75], ["As", "8g", 0.2253, 0.2425, 0.6282]], "relaxed_in": "r²SCAN", "starting_structure": "a calculated one from the Open Quantum Materials Database", "slab": {"atoms": 64, "thickness_A": 21.8, "surface_cell": {"a": 5.74, "b": 11.48, "gamma": 90.0}}}, "values": {"mean_surface_energy_J_per_m2": 0.99, "ionisation_energy_eV": [5.56, 5.45], "electron_affinity_eV": [4.07, 3.96], "ionisation_energy_hse06_eV": [5.76, 5.67], "electron_affinity_hse06_eV": [3.95, 3.85], "filled_surface_states_above_valence_top_eV": 0.28, "empty_surface_states_below_conduction_bottom_eV": 0.53, "mean_tensile_surface_stress_averaged_over_directions_N_per_m": 1.2, "outer_atoms_move_out_from_slab_middle_A": [{"As": 0.08}, {"As": {"least": 0.08, "greatest": 0.22}}]}, "ground_state": {"method": "r²SCAN", "program": "dft", "energy_above_hull_meV_per_atom": 14, "magnetic_order": "none"}, "notes_on_the_results": {"notes": ["Relaxing forms new As–As bonds of 2.53 Å.", "It moves Si atoms by up to 1.2 Å, so the values are of a face that has rearranged, and may no longer end as it was cut.", "Another cut of this face gives 0.98 J/m², as the mean of its two sides."]}, "run_times": {"this_property": ["The learned potential PET-OMat, first guess at the structure, which DFT may not use (8 atoms): 8 s on 4 vCPUs (AMD EPYC).", "The learned potential PET-OMat, screening and relaxations of candidate slabs, 3 runs (at most 128 atoms): from 60 s (1 face) to 4.7 min (14 faces) on 16 vCPUs, summing to 7.0 min.", "r²SCAN single point, 26 runs: from 17 s (24 atoms, 12 k-points, cell with vacuum) to 3.7 min (64 atoms, 48 k-points, cell with vacuum) on 16 vCPUs (AMD EPYC), summing to 27 min.", "r²SCAN single point, 7 runs: from 11 s (8 atoms, 60 k-points) to 37 s (24 atoms, 9 k-points, cell with vacuum) on 4 vCPUs (AMD EPYC), summing to 2.3 min.", "r²SCAN relaxation in a fixed cell, 11 runs (cell with vacuum): from 24 s (24 atoms, 9 k-points, 6 steps) to 2.2 min (32 atoms, 42 k-points, 5 steps) on 16 vCPUs (AMD EPYC), summing to 12 min.", "r²SCAN single point with band energies, 4 runs (cell with vacuum): from 68 s (40 atoms, 9 k-points, bands at 20 k-points) to 5.3 min (64 atoms, 15 k-points, bands at 22 k-points) on 16 vCPUs (AMD EPYC), summing to 11 min.", "r²SCAN single point with band energies, 2 runs (8 atoms, bands at 1 k-point): 8 s (4×4×4 k-mesh) and 10 s (75 k-points) on 4 vCPUs (AMD EPYC).", "HSE06 single point with band energies (8 atoms, 75 k-points, bands at 4 k-points): 29 s on 16 vCPUs (AMD EPYC).", "HSE06 single point, 5 runs (cell with vacuum): from 2.9 min (24 atoms, 4 k-points) to 43 min (48 atoms, 6 k-points) on 16 vCPUs (AMD EPYC), summing to 2.1 h.", "Together these used 49 vCPU-hours.", "These runs were for 6 cuts of its faces together."]}}